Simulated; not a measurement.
{"material": "amorphous SiO₂/largely crystalline HfO₂ with an oxide layer of 75% Pb and 25% Sm", "family": "dipole layers between amorphous silica and largely crystalline hafnia", "design": {"dopant": "Pb", "codopant": "Sm", "share": 25}, "added_cations_1e14_per_cm2": {"Pb": 5.44, "Sm": 1.81}, "method": "Learned potentials made this structure. NEP89 quenched the two films, and PET-MAD relaxed them, and then, with every mass set to 25 u, melted the middle of the stack at 5000 K, held it at 3200 K for 4.5 ps, cooled it to 1400 K in 9 ps and then to 100 K, and relaxed it. r²SCAN in our DFT code at 500 eV (PAW, Γ point, dipole correction) then relaxed it for up to 12 steps, towards 0.12 eV/Å. Atoms tagged 0 stayed where the potentials put them, and those tagged 2 moved as one body. The undoped stacks' and crystalline oxides' values were calculated beforehand in our DFT code, with the same PAW files. A threshold shift is the vacuum step of a blank, which is the same stack with a layer of HfO₂, less this stack's. The learned potential is poor for open 4f shells, so it melted Y in place of Sm, and only the DFT relaxation tells the two apart. There Sm is trivalent, with its 4f electrons held in the core, so their levels are left out of the gap.", "check_against_measurements": "This method missed its check: for six elements, differences between mean shifts were 0.32 V off, where 0.25 was allowed and predicting no change gives 0.44. That supports a large change's direction, and not its size. The other quantities are unchecked. No measured shift was compared for Pb. No measured shift was compared for Sm.", "limits": "There is no silicon channel, gate metal or fixed charge, and the layer was put at the interface by hand. The potentials have no explicit long-range electrostatics. PET-MAD's energies favour large dipoles more than r²SCAN's do, so it probably exaggerates differences between layers. The slab's free faces can set its gap. The melt's height is fixed by an assumed volume for each oxide, which the added thickness mostly repeats.", "note": "This is one small glass. Its step scatters from glass to glass by 0.6 to 1.2 V, depending on the layer, so only the mean of many is a prediction. A state's shares are as our DFT code divides it among the atoms, and another division would give other shares.", "caution": "Some of these results are doubtful; see the notes after them.", "zero_of_the_shifts": "The blank only adds HfO₂ to HfO₂, which should shift nothing, yet its vacuum step lies 0.26 ± 0.05 V from that of the stack with no layer, for an unknown cause. So the zero of these shifts is unsure by about that much, and those from the blank were mostly more negative than the measured ones.", "threshold_shift_of_all_cells_V": {"mean": -0.701, "standard_error": 0.072, "cells": 126, "mean_from_the_stack_with_no_layer": -0.436}, "r2SCAN": {"vacuum_step_hafnia_less_silica_eV": -0.138, "slab_gap_eV": 3.001, "highest_filled_state_shares": {"Si": 0.01, "O": 0.71, "Hf": 0.03, "Sm": 0.01, "Pb": 0.25}, "lowest_empty_state_shares": {"Si": 0.01, "O": 0.4, "Hf": 0.04, "Sm": 0.0, "Pb": 0.55}, "threshold_shift_V": -1.39, "largest_force_left_eV_per_angstrom": 0.613, "dopants": {"Pb": {"effective_coordination_number": 3.55, "oxygen_bond_angstrom": 2.373, "share_of_its_oxygens_on_Si": 0.41, "share_of_its_oxygens_on_Hf": 0.65}, "Sm": {"effective_coordination_number": 6.17, "oxygen_bond_angstrom": 2.356, "share_of_its_oxygens_on_Si": 0.17, "share_of_its_oxygens_on_Hf": 0.83}}, "Si_O_Si_bridges": 43, "oxygens_on_one_Si": 10, "O_O_bonds": 0}, "structure_from_the_learned_potentials": {"cell_angstrom": [10.5, 10.5, 30.0], "elements": "Si O O O O O O O O O Si O Si O O Si Si Si O O O O Si O O O O O Si O O Si O O O Si Si O O O O O O O O Si O Si O O Si Si Si O Si Si Si Si O O Si O O Si O O O Si O O Si O O O Hf Hf Hf O O Hf Hf O O O O Hf O O O Hf O O Hf O O O Hf O O Hf Hf Hf O Hf O O O O Hf O Hf O O O Hf Hf O O O O Hf O Hf O Hf O O O O Hf O O O O O O O Hf O O O O Hf Hf Sm O O O Pb O Pb Pb Pb O O Pb O O Pb O Sm", "tags": "10111111100010110000100100100100111111000100100010111111100011001100011121121111111122221112121212122121122122222111212221212212122211211121122211111111111111111", "positions_angstrom": [[7.114, 3.592, 12.499], [1.604, 3.578, 8.814], [9.027, 1.655, 9.842], [0.539, 5.205, 10.498], [5.958, 2.485, 12.388], [8.307, 9.73, 10.135], [8.896, 0.645, 12.301], [7.064, 4.242, 13.966], [7.006, 9.447, 12.453], [5.848, 6.997, 9.176], [1.526, 3.075, 7.28], [8.261, 9.441, 5.549], [9.382, 1.897, 11.421], [1.726, 1.472, 7.215], [9.046, 5.928, 12.274], [0.625, 8.331, 13.093], [8.939, 3.014, 6.196], [4.393, 4.19, 7.222], [9.164, 0.213, 7.672], [5.529, 4.785, 6.164], [4.436, 8.578, 11.973], [5.599, 0.946, 6.378], [9.341, 0.075, 6.055], [0.61, 8.156, 14.691], [7.541, 5.536, 7.734], [2.897, 3.779, 6.617], [3.765, 0.609, 12.283], [0.413, 10.182, 5.793], [8.28, 0.438, 8.993], [0.985, 6.908, 12.405], [4.138, 5.215, 8.455], [7.196, 8.347, 6.182], [0.571, 4.383, 12.962], [6.562, 7.018, 12.089], [2.711, 9.668, 10.339], [1.426, 3.064, 12.499], [2.983, 9.271, 8.836], [6.887, 4.693, 11.272], [1.435, 9.415, 8.033], [3.192, 10.084, 6.145], [8.231, 4.339, 5.492], [0.472, 2.059, 11.665], [5.116, 2.912, 7.918], [6.744, 0.899, 8.708], [8.246, 6.704, 10.012], [7.1, 5.345, 6.174], [7.702, 2.66, 7.219], [7.386, 6.855, 8.678], [5.54, 8.07, 14.278], [7.171, 6.848, 5.494], [2.005, 4.615, 10.103], [4.232, 6.552, 9.287], [3.206, 9.678, 11.908], [8.633, 3.131, 12.097], [5.863, 8.314, 12.733], [7.676, 6.093, 11.42], [8.472, 9.688, 11.796], [1.708, 10.411, 6.776], [7.702, 8.119, 7.711], [9.097, 1.572, 5.404], [4.235, 4.441, 17.149], [1.045, 4.258, 18.912], [4.488, 10.1, 8.374], [6.295, 1.896, 7.516], [3.412, 7.747, 8.592], [2.257, 2.574, 13.757], [5.653, 8.899, 6.199], [4.717, 10.113, 6.765], [10.487, 3.394, 6.706], [2.507, 3.596, 11.312], [0.112, 5.621, 12.023], [3.095, 5.899, 10.353], [4.72, 5.996, 24.596], [1.082, 5.963, 20.901], [5.17, 6.11, 19.405], [6.159, 9.499, 23.069], [10.286, 2.621, 18.929], [3.176, 4.642, 15.967], [6.536, 7.547, 18.85], [7.807, 0.696, 20.444], [2.444, 7.55, 20.535], [0.689, 9.495, 17.196], [6.251, 4.277, 19.22], [6.441, 6.086, 20.994], [2.279, 5.998, 24.545], [0.909, 2.498, 23.064], [9.971, 9.498, 24.596], [5.044, 0.749, 22.778], [3.649, 5.865, 20.809], [5.161, 2.49, 19.222], [9.259, 7.911, 18.824], [10.293, 7.748, 22.781], [5.761, 7.634, 16.175], [5.045, 7.747, 22.783], [9.071, 9.529, 20.763], [10.295, 4.249, 22.78], [0.003, 9.522, 19.158], [2.279, 2.499, 24.537], [4.088, 7.972, 19.604], [8.825, 4.247, 24.173], [6.162, 2.498, 23.074], [7.815, 4.26, 20.439], [9.971, 5.998, 24.596], [7.844, 7.813, 20.411], [6.402, 2.381, 20.942], [5.044, 4.247, 22.782], [2.32, 0.746, 22.582], [8.909, 2.474, 20.477], [0.91, 5.999, 23.07], [2.279, 9.502, 24.543], [3.572, 4.246, 24.17], [7.53, 2.501, 24.552], [7.572, 4.244, 22.589], [3.699, 4.479, 18.723], [2.402, 4.285, 20.438], [10.289, 5.979, 18.929], [7.572, 0.753, 22.589], [3.661, 2.668, 20.622], [7.571, 7.748, 22.588], [4.72, 9.497, 24.593], [3.573, 0.746, 24.168], [1.132, 2.551, 20.92], [6.159, 5.997, 23.072], [5.175, 5.801, 17.216], [3.574, 7.746, 24.171], [7.529, 9.501, 24.543], [6.462, 9.543, 20.788], [2.322, 4.25, 22.584], [1.48, 9.507, 20.769], [8.824, 7.747, 24.172], [9.973, 2.497, 24.593], [10.293, 0.747, 22.778], [8.907, 6.025, 20.515], [9.665, 8.746, 12.405], [4.72, 2.495, 24.596], [6.55, 1.02, 18.747], [6.576, 9.35, 16.81], [2.455, 0.977, 20.472], [7.53, 5.999, 24.545], [1.159, 0.947, 18.951], [7.518, 6.589, 15.906], [2.322, 7.748, 22.587], [0.909, 9.498, 23.068], [8.825, 0.748, 24.172], [5.288, 9.504, 18.665], [9.011, 4.294, 18.679], [3.937, 0.665, 19.158], [4.991, 2.994, 17.16], [1.531, 1.051, 16.518], [3.95, 8.29, 16.842], [4.012, 3.923, 14.003], [4.646, 1.872, 10.796], [9.127, 8.144, 16.169], [1.87, 9.317, 12.75], [9.075, 0.486, 18.706], [7.794, 0.831, 16.813], [10.247, 2.217, 16.982], [10.422, 6.376, 16.926], [8.363, 4.59, 15.756], [1.346, 7.539, 18.857], [1.826, 7.698, 16.608]]}, "structure_after_r2SCAN": {"cell_angstrom": [10.5, 10.5, 30.0], "elements": "Si O O O O O O O O O Si O Si O O Si Si Si O O O O Si O O O O O Si O O Si O O O Si Si O O O O O O O O Si O Si O O Si Si Si O Si Si Si Si O O Si O O Si O O O Si O O Si O O O Hf Hf Hf O O Hf Hf O O O O Hf O O O Hf O O Hf O O O Hf O O Hf Hf Hf O Hf O O O O Hf O Hf O O O Hf Hf O O O O Hf O Hf O Hf O O O O Hf O O O O O O O Hf O O O O Hf Hf Sm O O O Pb O Pb Pb Pb O O Pb O O Pb O Sm", "tags": "10111111100010110000100100100100111111000100100010111111100011001100011121121111111122221112121212122121122122222111212221212212122211211121122211111111111111111", "positions_angstrom": [[7.013, 3.472, 12.556], [1.604, 3.578, 8.814], [8.977, 1.601, 9.947], [0.54, 5.144, 10.568], [5.74, 2.486, 12.448], [8.314, 9.622, 9.956], [8.889, 0.341, 12.25], [6.818, 4.244, 13.944], [7.095, 9.051, 12.194], [5.848, 6.997, 9.176], [1.526, 3.075, 7.28], [8.261, 9.441, 5.549], [9.33, 1.72, 11.549], [1.726, 1.472, 7.215], [9.017, 5.758, 12.298], [0.637, 8.249, 12.889], [8.939, 3.014, 6.196], [4.393, 4.19, 7.222], [9.164, 0.213, 7.672], [5.529, 4.785, 6.164], [4.504, 8.304, 11.464], [5.599, 0.946, 6.378], [9.341, 0.075, 6.055], [0.366, 8.514, 14.429], [7.541, 5.536, 7.734], [2.897, 3.779, 6.617], [4.028, 0.267, 12.288], [0.413, 10.182, 5.793], [8.28, 0.438, 8.993], [0.961, 6.69, 12.642], [4.138, 5.215, 8.455], [7.196, 8.347, 6.182], [0.522, 4.188, 13.006], [6.458, 6.65, 12.075], [2.704, 9.8, 10.28], [1.448, 2.926, 12.542], [2.984, 9.275, 8.82], [7.038, 4.411, 11.166], [1.435, 9.415, 8.033], [3.192, 10.084, 6.145], [8.231, 4.339, 5.492], [0.42, 1.9, 11.8], [5.116, 2.912, 7.918], [6.744, 0.899, 8.708], [8.22, 6.622, 10.029], [7.1, 5.345, 6.174], [7.702, 2.66, 7.219], [7.386, 6.855, 8.678], [5.24, 8.156, 13.932], [7.171, 6.848, 5.494], [1.997, 4.552, 10.142], [4.229, 6.533, 9.345], [3.337, 9.46, 11.755], [8.499, 2.8, 12.395], [5.817, 8.074, 12.458], [7.677, 5.872, 11.384], [8.532, 9.438, 11.571], [1.708, 10.411, 6.776], [7.702, 8.119, 7.711], [9.097, 1.572, 5.404], [3.722, 5.267, 16.783], [0.68, 4.846, 18.562], [4.488, 10.1, 8.374], [6.295, 1.896, 7.516], [3.376, 7.731, 8.675], [2.37, 2.445, 13.725], [5.653, 8.899, 6.199], [4.717, 10.113, 6.765], [10.487, 3.394, 6.706], [2.45, 3.464, 11.297], [0.098, 5.458, 12.112], [3.105, 5.806, 10.392], [4.366, 6.621, 24.215], [0.726, 6.589, 20.544], [4.816, 6.759, 19.059], [5.805, 10.124, 22.689], [9.933, 3.221, 18.575], [2.678, 5.809, 15.69], [6.241, 8.14, 18.44], [7.44, 1.309, 20.056], [2.127, 8.169, 20.16], [0.387, 10.006, 16.871], [5.858, 4.872, 18.818], [6.102, 6.691, 20.609], [1.924, 6.623, 24.164], [0.555, 3.124, 22.683], [9.617, 10.123, 24.215], [4.69, 1.374, 22.397], [3.317, 6.5, 20.507], [4.805, 3.105, 18.818], [8.976, 8.508, 18.495], [9.939, 8.374, 22.401], [5.608, 8.111, 15.876], [4.691, 8.372, 22.402], [8.719, 10.16, 20.395], [9.94, 4.874, 22.399], [-0.329, 10.157, 18.787], [1.924, 3.124, 24.157], [3.784, 8.601, 19.272], [8.471, 4.872, 23.792], [5.808, 3.123, 22.694], [7.433, 4.876, 20.041], [9.617, 6.623, 24.215], [7.51, 8.437, 20.033], [6.01, 2.974, 20.538], [4.69, 4.872, 22.401], [1.966, 1.371, 22.202], [8.536, 3.1, 20.104], [0.556, 6.624, 22.689], [1.925, 10.127, 24.162], [3.218, 4.871, 23.79], [7.176, 3.126, 24.171], [7.218, 4.869, 22.208], [3.264, 5.326, 18.359], [2.049, 4.937, 20.081], [9.966, 6.585, 18.622], [7.218, 1.378, 22.208], [3.311, 3.333, 20.188], [7.217, 8.373, 22.207], [4.366, 10.122, 24.213], [3.218, 1.371, 23.787], [0.791, 3.169, 20.547], [5.805, 6.622, 22.691], [4.924, 6.385, 16.882], [3.22, 8.372, 23.791], [7.175, 10.126, 24.162], [6.126, 10.17, 20.392], [1.968, 4.875, 22.203], [1.146, 10.118, 20.369], [8.47, 8.372, 23.791], [9.619, 3.122, 24.212], [9.939, 1.372, 22.397], [8.547, 6.614, 20.149], [9.83, 8.528, 11.92], [4.366, 3.12, 24.216], [6.216, 1.707, 18.288], [6.394, 9.909, 16.338], [2.116, 1.616, 20.097], [7.176, 6.624, 24.164], [0.8, 1.555, 18.603], [7.352, 7.114, 15.576], [1.968, 8.373, 22.207], [0.555, 10.123, 22.687], [8.471, 1.373, 23.792], [4.939, 10.138, 18.161], [8.634, 4.894, 18.264], [3.558, 1.337, 18.738], [4.28, 3.715, 16.663], [1.245, 1.538, 16.222], [3.797, 8.884, 16.51], [4.199, 3.891, 14.151], [4.5, 1.778, 10.837], [8.936, 8.748, 15.823], [2.041, 8.985, 12.566], [8.739, 1.104, 18.342], [7.564, 1.42, 16.37], [9.948, 2.817, 16.623], [10.055, 6.859, 16.6], [8.509, 5.206, 15.552], [1.1, 7.995, 18.46], [1.732, 7.911, 16.211]]}, "notes_on_the_results": {"known_limit": "Where our DFT code holds a lanthanide's 4f shell in the core, it uses pslibrary's PAW files with an added f projector. That projector was set by agreement with VASP, so a repeat in VASP isn't wholly independent. "}, "run_times": ["melt and quench of 2 cells with the learned potential PET-MAD, 64 runs (161 atoms): 2,015 to 6,331 s each on 4 vCPUs (AMD EPYC, Intel Xeon).", "r²SCAN relaxation in our DFT code, 127 runs (161 atoms): 126 to 974 s each on 16 vCPUs (AMD EPYC, Intel Xeon).", "HSE06 single point in our DFT code, 4 runs (161 atoms): 677 to 1,255 s each on 16 vCPUs (AMD EPYC, Intel Xeon)."]}